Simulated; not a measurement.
{"material": "amorphous Ti₀.₈Be₀.₂O₁.₈ on 4H-SiC", "family": "amorphous insulators on GaN and silicon carbide", "design": {"channel": "4H-SiC", "host": "Ti", "guest": "Be", "share": 0.2, "nitrogen": 0}, "what": "one periodic stack of amorphous Ti₀.₈Be₀.₂O₁.₈ and 4H-SiC(0001), with two interfaces", "formula": "Be7Ti28C120H24O75Si120", "method": "Quenched from the melt with the learned potential PET-MAD, and partly relaxed in r²SCAN with the channel's inner planes held. The barriers use this stack's line-up, HSE06 edges for the channel, and dielectric-dependent PBE0 edges for the vibrating glass. The channel is two mirrored halves, whose backs are capped with hydrogen and face each other across a gap.", "check_against_measurements": {"summary": "Barriers for holes were compared with 18 photoemission values from three groups, mostly of simple oxides on GaN. A change of insulator within one group's values was 0.63 eV off, against 1.03 eV for predicting no change, but among the metal oxides alone it was hardly better than predicting no change. Barriers for electrons failed the same check (1.6 eV off, no better than no change), and oxynitrides, the interface's own dipole and the other properties are unchecked.", "properties": {"barrier for holes": {"bar": "missed, with an error in a change of 0.63 eV, where 0.5 was allowed and predicting no change gives 1.03", "least_change_taken_as_resolved": "0.65 eV"}}, "failed": {"barrier for electrons": "an error in a change of 1.63 eV, against a bar of 0.50 and 1.60 for predicting no change"}}, "known_limit": "Against 12 measured cases on GaN and SiC, ten of this method's conduction edges were within about 0.8 eV, as often high as low. MgO's was about 3 eV too low, and that of an oxide of Al and Ti 1.5 eV too high. So a change in the barrier for electrons between insulators was no better than predicting none.", "caveats": ["By our own rule, a cell is partly crystallised if its cations' strongest Bragg peak is over half a perfect crystal's. Glassy ones have 0.15 to 0.4 of it, and some lie between.", "The hybrid's gaps of these glasses can miss those of real films by about 2 eV either way. Silica's is 9.9 eV against a measured 8.9 (Afanas'ev and Stesmans, 2000), and MgO's barriers on GaN are 2.3 eV for holes and 0.1 for electrons, against a measured 1.2 and 2.8 (Supardan and colleagues, 2019)."], "quench_ps": 14.1, "partly_crystallised": false, "strongest_bragg_peak_of_the_cations": 0.221, "barriers_ev": {"electrons": -0.261, "holes": 1.917}, "r2scan_gap_at_one_k_point_ev": 1.701, "largest_force_left_ev_angstrom": 0.665, "structure_from_learned_potential": {"lattice_angstrom": [[9.228, 5.328, 0.0], [-9.228, 5.328, 0.0], [0.0, 0.0, 42.886]], "sites_fractional": [["Si", 0.9989, 0.5063, 0.6392], ["Si", 0.1672, 0.8377, 0.6376], ["Si", 0.0019, 0.0071, 0.6393], ["Si", 0.1694, 0.3363, 0.6407], ["Si", 0.3303, 0.664, 0.64], ["Si", 0.3294, 0.1696, 0.6379], ["Si", 0.503, 0.511, 0.6415], ["Si", 0.6647, 0.8386, 0.6396], ["Si", 0.4934, 0.0033, 0.6387], ["Si", 0.6641, 0.3368, 0.6387], ["Si", 0.8351, 0.6756, 0.6366], ["Si", 0.8239, 0.1643, 0.6406], ["C", 0.167, 0.6696, 0.6242], ["C", 0.3312, 0.0039, 0.6231], ["C", 0.1654, 0.1716, 0.6237], ["C", 0.3336, 0.5013, 0.6246], ["C", 0.4964, 0.8357, 0.6253], ["C", 0.498, 0.3395, 0.6256], ["C", 0.6665, 0.6728, 0.6242], ["C", 0.8326, 0.0031, 0.625], ["C", 0.6625, 0.1687, 0.6242], ["C", 0.8318, 0.5039, 0.624], ["C", 0.0027, 0.8408, 0.6232], ["C", 0.9975, 0.3346, 0.6275], ["Si", 0.167, 0.667, 0.5803], ["Si", 0.3331, 0.0005, 0.5798], ["Si", 0.1664, 0.1677, 0.5802], ["Si", 0.3335, 0.4998, 0.5808], ["Si", 0.4991, 0.8334, 0.5808], ["Si", 0.4995, 0.3349, 0.5809], ["Si", 0.666, 0.6675, 0.5804], ["Si", 0.8332, 0.0004, 0.5808], ["Si", 0.6659, 0.1668, 0.5804], ["Si", 0.8331, 0.5004, 0.5802], ["Si", 0.0007, 0.8351, 0.5798], ["Si", 0.9996, 0.3333, 0.5815], ["C", 0.1667, 0.5, 0.5657], ["C", 0.3333, 0.8333, 0.5657], ["C", 0.1667, 1.0, 0.5657], ["C", 0.3333, 0.3333, 0.5657], ["C", 0.5, 0.6667, 0.5657], ["C", 0.5, 0.1667, 0.5657], ["C", 0.6667, 0.5, 0.5657], ["C", 0.8333, 0.8333, 0.5657], ["C", 0.6667, 1.0, 0.5657], ["C", 0.8333, 0.3333, 0.5657], ["C", 0.0, 0.6667, 0.5657], ["C", 0.0, 0.1667, 0.5657], ["Si", 0.1667, 0.5, 0.5216], ["Si", 0.3333, 0.8333, 0.5216], ["Si", 0.1667, 1.0, 0.5216], ["Si", 0.3333, 0.3333, 0.5216], ["Si", 0.5, 0.6667, 0.5216], ["Si", 0.5, 0.1667, 0.5216], ["Si", 0.6667, 0.5, 0.5216], ["Si", 0.8333, 0.8333, 0.5216], ["Si", 0.6667, 1.0, 0.5216], ["Si", 0.8333, 0.3333, 0.5216], ["Si", 0.0, 0.6667, 0.5216], ["Si", 0.0, 0.1667, 0.5216], ["C", 0.1667, 0.6667, 0.5069], ["C", 0.3333, 0.0, 0.5069], ["C", 0.1667, 0.1667, 0.5069], ["C", 0.3333, 0.5, 0.5069], ["C", 0.5, 0.8333, 0.5069], ["C", 0.5, 0.3333, 0.5069], ["C", 0.6667, 0.6667, 0.5069], ["C", 0.8333, 0.0, 0.5069], ["C", 0.6667, 0.1667, 0.5069], ["C", 0.8333, 0.5, 0.5069], ["C", 0.0, 0.8333, 0.5069], ["C", 0.0, 0.3333, 0.5069], ["Si", 0.1667, 0.6667, 0.4629], ["Si", 0.3333, 0.0, 0.4629], ["Si", 0.1667, 0.1667, 0.4629], ["Si", 0.3333, 0.5, 0.4629], ["Si", 0.5, 0.8333, 0.4629], ["Si", 0.5, 0.3333, 0.4629], ["Si", 0.6667, 0.6667, 0.4629], ["Si", 0.8333, 0.0, 0.4629], ["Si", 0.6667, 0.1667, 0.4629], ["Si", 0.8333, 0.5, 0.4629], ["Si", 0.0, 0.8333, 0.4629], ["Si", 0.0, 0.3333, 0.4629], ["C", 1.0, 0.5, 0.4483], ["C", 0.1667, 0.8333, 0.4483], ["C", 0.0, 0.0, 0.4483], ["C", 0.1667, 0.3333, 0.4483], ["C", 0.3333, 0.6667, 0.4483], ["C", 0.3333, 0.1667, 0.4483], ["C", 0.5, 0.5, 0.4483], ["C", 0.6667, 0.8333, 0.4483], ["C", 0.5, 1.0, 0.4483], ["C", 0.6667, 0.3333, 0.4483], ["C", 0.8333, 0.6667, 0.4483], ["C", 0.8333, 0.1667, 0.4483], ["Si", 1.0, 0.5, 0.4042], ["Si", 0.1667, 0.8333, 0.4042], ["Si", 0.0, 0.0, 0.4042], ["Si", 0.1667, 0.3333, 0.4042], ["Si", 0.3333, 0.6667, 0.4042], ["Si", 0.3333, 0.1667, 0.4042], ["Si", 0.5, 0.5, 0.4042], ["Si", 0.6667, 0.8333, 0.4042], ["Si", 0.5, 1.0, 0.4042], ["Si", 0.6667, 0.3333, 0.4042], ["Si", 0.8333, 0.6667, 0.4042], ["Si", 0.8333, 0.1667, 0.4042], ["C", 0.1667, 0.6667, 0.3895], ["C", 0.3333, 0.0, 0.3895], ["C", 0.1667, 0.1667, 0.3895], ["C", 0.3333, 0.5, 0.3895], ["C", 0.5, 0.8333, 0.3895], ["C", 0.5, 0.3333, 0.3895], ["C", 0.6667, 0.6667, 0.3895], ["C", 0.8333, 0.0, 0.3895], ["C", 0.6667, 0.1667, 0.3895], ["C", 0.8333, 0.5, 0.3895], ["C", 0.0, 0.8333, 0.3895], ["C", 0.0, 0.3333, 0.3895], ["H", 0.1667, 0.6667, 0.3645], ["H", 0.3333, 0.0, 0.3645], ["H", 0.1667, 0.1667, 0.3645], ["H", 0.3333, 0.5, 0.3645], ["H", 0.5, 0.8333, 0.3645], ["H", 0.5, 0.3333, 0.3645], ["H", 0.6667, 0.6667, 0.3645], ["H", 0.8333, 0.0, 0.3645], ["H", 0.6667, 0.1667, 0.3645], ["H", 0.8333, 0.5, 0.3645], ["H", 0.0, 0.8333, 0.3645], ["H", 0.0, 0.3333, 0.3645], ["Si", 0.9982, 0.5079, 0.9971], ["Si", 0.1645, 0.835, 0.9992], ["Si", 0.996, 0.9948, 0.9991], ["Si", 0.1673, 0.3326, 0.0013], ["Si", 0.3268, 0.6609, 0.9983], ["Si", 0.3303, 0.1661, 0.0016], ["Si", 0.4966, 0.503, 0.001], ["Si", 0.6694, 0.8326, 0.0008], ["Si", 0.5, 0.0012, 0.9995], ["Si", 0.6664, 0.3293, 0.0009], ["Si", 0.8233, 0.6575, 0.0009], ["Si", 0.8301, 0.1635, 1.0], ["C", 0.1654, 0.6684, 0.0134], ["C", 0.3324, 0.999, 0.0146], ["C", 0.1613, 0.1625, 0.0151], ["C", 0.3305, 0.4999, 0.016], ["C", 0.4977, 0.8306, 0.0125], ["C", 0.4996, 0.3348, 0.0139], ["C", 0.6635, 0.6658, 0.0162], ["C", 0.8333, 0.9996, 0.0148], ["C", 0.6652, 0.1638, 0.0156], ["C", 0.8316, 0.4968, 0.0153], ["C", 0.9951, 0.8283, 0.014], ["C", 0.9979, 0.3361, 0.0121], ["Si", 0.1662, 0.6667, 0.058], ["Si", 0.3332, 0.9994, 0.0586], ["Si", 0.1653, 0.1656, 0.0589], ["Si", 0.333, 0.5005, 0.0592], ["Si", 0.4992, 0.8325, 0.0579], ["Si", 0.5002, 0.3339, 0.0586], ["Si", 0.6662, 0.6666, 0.0594], ["Si", 0.8335, 0.0, 0.0588], ["Si", 0.6665, 0.1661, 0.059], ["Si", 0.8337, 0.4995, 0.0588], ["Si", 0.9992, 0.8324, 0.0583], ["Si", 0.9994, 0.3345, 0.0577], ["C", 0.1667, 0.5, 0.0733], ["C", 0.3333, 0.8333, 0.0733], ["C", 0.1667, 1.0, 0.0733], ["C", 0.3333, 0.3333, 0.0733], ["C", 0.5, 0.6667, 0.0733], ["C", 0.5, 0.1667, 0.0733], ["C", 0.6667, 0.5, 0.0733], ["C", 0.8333, 0.8333, 0.0733], ["C", 0.6667, 1.0, 0.0733], ["C", 0.8333, 0.3333, 0.0733], ["C", 0.0, 0.6667, 0.0733], ["C", 0.0, 0.1667, 0.0733], ["Si", 0.1667, 0.5, 0.1174], ["Si", 0.3333, 0.8333, 0.1174], ["Si", 0.1667, 1.0, 0.1174], ["Si", 0.3333, 0.3333, 0.1174], ["Si", 0.5, 0.6667, 0.1174], ["Si", 0.5, 0.1667, 0.1174], ["Si", 0.6667, 0.5, 0.1174], ["Si", 0.8333, 0.8333, 0.1174], ["Si", 0.6667, 1.0, 0.1174], ["Si", 0.8333, 0.3333, 0.1174], ["Si", 0.0, 0.6667, 0.1174], ["Si", 0.0, 0.1667, 0.1174], ["C", 0.1667, 0.6667, 0.1321], ["C", 0.3333, 0.0, 0.1321], ["C", 0.1667, 0.1667, 0.1321], ["C", 0.3333, 0.5, 0.1321], ["C", 0.5, 0.8333, 0.1321], ["C", 0.5, 0.3333, 0.1321], ["C", 0.6667, 0.6667, 0.1321], ["C", 0.8333, 0.0, 0.1321], ["C", 0.6667, 0.1667, 0.1321], ["C", 0.8333, 0.5, 0.1321], ["C", 0.0, 0.8333, 0.1321], ["C", 0.0, 0.3333, 0.1321], ["Si", 0.1667, 0.6667, 0.1761], ["Si", 0.3333, 0.0, 0.1761], ["Si", 0.1667, 0.1667, 0.1761], ["Si", 0.3333, 0.5, 0.1761], ["Si", 0.5, 0.8333, 0.1761], ["Si", 0.5, 0.3333, 0.1761], ["Si", 0.6667, 0.6667, 0.1761], ["Si", 0.8333, 0.0, 0.1761], ["Si", 0.6667, 0.1667, 0.1761], ["Si", 0.8333, 0.5, 0.1761], ["Si", 0.0, 0.8333, 0.1761], ["Si", 0.0, 0.3333, 0.1761], ["C", 1.0, 0.5, 0.1907], ["C", 0.1667, 0.8333, 0.1907], ["C", 0.0, 0.0, 0.1907], ["C", 0.1667, 0.3333, 0.1907], ["C", 0.3333, 0.6667, 0.1907], ["C", 0.3333, 0.1667, 0.1907], ["C", 0.5, 0.5, 0.1907], ["C", 0.6667, 0.8333, 0.1907], ["C", 0.5, 1.0, 0.1907], ["C", 0.6667, 0.3333, 0.1907], ["C", 0.8333, 0.6667, 0.1907], ["C", 0.8333, 0.1667, 0.1907], ["Si", 1.0, 0.5, 0.2348], ["Si", 0.1667, 0.8333, 0.2348], ["Si", 0.0, 0.0, 0.2348], ["Si", 0.1667, 0.3333, 0.2348], ["Si", 0.3333, 0.6667, 0.2348], ["Si", 0.3333, 0.1667, 0.2348], ["Si", 0.5, 0.5, 0.2348], ["Si", 0.6667, 0.8333, 0.2348], ["Si", 0.5, 1.0, 0.2348], ["Si", 0.6667, 0.3333, 0.2348], ["Si", 0.8333, 0.6667, 0.2348], ["Si", 0.8333, 0.1667, 0.2348], ["C", 0.1667, 0.6667, 0.2495], ["C", 0.3333, 0.0, 0.2495], ["C", 0.1667, 0.1667, 0.2495], ["C", 0.3333, 0.5, 0.2495], ["C", 0.5, 0.8333, 0.2495], ["C", 0.5, 0.3333, 0.2495], ["C", 0.6667, 0.6667, 0.2495], ["C", 0.8333, 0.0, 0.2495], ["C", 0.6667, 0.1667, 0.2495], ["C", 0.8333, 0.5, 0.2495], ["C", 0.0, 0.8333, 0.2495], ["C", 0.0, 0.3333, 0.2495], ["H", 0.1667, 0.6667, 0.2745], ["H", 0.3333, 0.0, 0.2745], ["H", 0.1667, 0.1667, 0.2745], ["H", 0.3333, 0.5, 0.2745], ["H", 0.5, 0.8333, 0.2745], ["H", 0.5, 0.3333, 0.2745], ["H", 0.6667, 0.6667, 0.2745], ["H", 0.8333, 0.0, 0.2745], ["H", 0.6667, 0.1667, 0.2745], ["H", 0.8333, 0.5, 0.2745], ["H", 0.0, 0.8333, 0.2745], ["H", 0.0, 0.3333, 0.2745], ["Ti", 0.1548, 0.1231, 0.7084], ["O", 0.8553, 0.7025, 0.6742], ["O", 0.5031, 0.6732, 0.9156], ["O", 0.1707, 0.8441, 0.6763], ["O", 0.5181, 0.1138, 0.8582], ["Ti", 0.2106, 0.269, 0.7798], ["Ti", 0.3336, 0.0365, 0.8709], ["O", 0.9935, 0.5411, 0.9591], ["O", 0.9212, 0.6775, 0.9135], ["O", 0.2282, 0.0892, 0.7851], ["O", 0.132, 0.103, 0.9092], ["O", 0.2241, 0.9018, 0.8391], ["Ti", 0.1191, 0.0026, 0.8233], ["O", 0.402, 0.1467, 0.9097], ["O", 0.7657, 0.0425, 0.7406], ["O", 0.8226, 0.5423, 0.7193], ["Ti", 0.0871, 0.7058, 0.8252], ["O", 0.2013, 0.6268, 0.8367], ["O", 0.0386, 0.8248, 0.7966], ["O", 0.2839, 0.8451, 0.7676], ["O", 0.63, 0.4132, 0.8378], ["O", 0.0188, 0.9952, 0.7394], ["O", 0.6613, 0.3362, 0.6765], ["O", 0.3072, 0.6358, 0.9602], ["O", 0.9162, 0.2592, 0.7912], ["Ti", 0.6694, 0.3502, 0.7184], ["O", 0.1875, 0.3337, 0.6792], ["O", 0.7451, 0.9945, 0.837], ["O", 0.191, 0.342, 0.9638], ["O", 0.7691, 0.8618, 0.7878], ["O", 0.7082, 0.7373, 0.728], ["Ti", 0.2009, 0.2679, 0.8833], ["Ti", 0.6199, 0.8052, 0.8163], ["Ti", 0.8922, 0.5818, 0.7624], ["O", 0.2029, 0.5752, 0.7329], ["Ti", 0.6302, 0.0131, 0.7054], ["O", 0.4326, 0.5782, 0.7417], ["Ti", 0.1729, 0.9236, 0.7599], ["O", 0.0355, 0.7454, 0.7382], ["O", 0.6418, 0.9884, 0.9067], ["Be", 0.4737, 0.317, 0.9118], ["O", 0.4705, 0.0028, 0.6772], ["Be", 0.6189, 0.5509, 0.8364], ["O", 0.462, 0.7678, 0.7931], ["O", 0.3175, 0.1601, 0.9641], ["Be", 0.84, 0.8964, 0.9423], ["O", 0.6886, 0.8224, 0.9624], ["O", 0.2971, 0.4272, 0.8531], ["Be", 0.5804, 0.6743, 0.9463], ["Be", 0.3149, 0.0013, 0.6901], ["Ti", 0.616, 0.813, 0.889], ["O", 0.5165, 0.0194, 0.9614], ["Ti", 0.6729, 0.1254, 0.9351], ["O", 0.1986, 0.2837, 0.7364], ["Ti", 0.5431, 0.5162, 0.7643], ["O", 0.0077, 0.2234, 0.8689], ["O", 0.802, 0.8485, 0.9074], ["O", 0.679, 0.3187, 0.9628], ["O", 0.0093, 0.5529, 0.792], ["Be", 0.0438, 0.4253, 0.7913], ["O", 0.3122, 0.1451, 0.6757], ["Ti", 0.2872, 0.5003, 0.7091], ["O", 0.0029, 0.534, 0.6769], ["Ti", 0.0946, 0.7016, 0.9245], ["O", 0.5392, 0.5966, 0.8114], ["Ti", 0.3636, 0.7353, 0.7543], ["O", 0.7388, 0.5792, 0.7777], ["O", 0.3642, 0.3711, 0.9098], ["O", 0.146, 0.3912, 0.9083], ["O", 0.2096, 0.8827, 0.9031], ["O", 0.6558, 0.8389, 0.6778], ["Ti", 0.3307, 0.5699, 0.8285], ["O", 0.2599, 0.1479, 0.8546], ["O", 0.781, 0.1346, 0.6776], ["O", 0.1648, 0.848, 0.9607], ["O", 0.6126, 0.1516, 0.7287], ["O", 0.984, 0.9763, 0.961], ["O", 0.8487, 0.3093, 0.8491], ["O", 0.9771, 0.9243, 0.8538], ["Ti", 0.9855, 0.6766, 0.6969], ["O", 0.1976, 0.4392, 0.7943], ["Ti", 0.8199, 0.9025, 0.7479], ["O", 0.0184, 0.0272, 0.6774], ["Ti", 0.7815, 0.4838, 0.9358], ["O", 0.3188, 0.6342, 0.6775], ["O", 0.4905, 0.5266, 0.9631], ["Ti", 0.219, 0.0332, 0.933], ["O", 0.8124, 0.1409, 0.9617], ["O", 0.809, 0.3728, 0.7536], ["O", 0.486, 0.8521, 0.7263], ["O", 0.0769, 0.5694, 0.8957], ["Be", 0.6315, 0.6968, 0.6954], ["Ti", 0.8755, 0.7631, 0.8758], ["O", 0.6962, 0.6915, 0.8584], ["Ti", 0.9054, 0.162, 0.8314], ["O", 0.0586, 0.1438, 0.8123], ["Ti", 0.3011, 0.4786, 0.9357], ["O", 0.6314, 0.1736, 0.7982], ["O", 0.9447, 0.6575, 0.8516], ["O", 0.3983, 0.3621, 0.7853], ["O", 0.6352, 0.4334, 0.9113], ["O", 0.8188, 0.3176, 0.9136], ["O", 0.5404, 0.3885, 0.735], ["Ti", 0.9713, 0.3748, 0.8879], ["O", 0.4945, 0.7538, 0.854], ["Ti", 0.7444, 0.1904, 0.7662], ["Ti", 0.658, 0.265, 0.8367], ["O", 0.5193, 0.545, 0.6792], ["O", 0.7825, 0.6197, 0.964], ["O", 0.26, 0.028, 0.7231]]}, "structure_after_r2scan": {"lattice_angstrom": [[9.228, 5.328, 0.0], [-9.228, 5.328, 0.0], [0.0, 0.0, 42.886]], "sites_fractional": [["Si", 0.0005, 0.5043, 0.6389], ["Si", 0.1664, 0.8333, 0.6379], ["Si", 0.0038, 0.0049, 0.6399], ["Si", 0.1721, 0.3375, 0.6406], ["Si", 0.3347, 0.6662, 0.6384], ["Si", 0.3308, 0.1635, 0.6395], ["Si", 0.5027, 0.5066, 0.6406], ["Si", 0.6689, 0.8351, 0.6395], ["Si", 0.4974, 0.999, 0.6387], ["Si", 0.6676, 0.3336, 0.6389], ["Si", 0.8339, 0.6707, 0.6375], ["Si", 0.8263, 0.1609, 0.6404], ["C", 0.1682, 0.6675, 0.624], ["C", 0.3329, 0.9997, 0.6237], ["C", 0.1686, 0.1702, 0.6249], ["C", 0.3354, 0.501, 0.624], ["C", 0.5018, 0.8348, 0.6248], ["C", 0.4991, 0.3349, 0.6266], ["C", 0.6673, 0.6688, 0.6241], ["C", 0.8354, 0.0007, 0.6249], ["C", 0.6645, 0.1661, 0.6242], ["C", 0.8331, 0.5018, 0.6242], ["C", 0.0016, 0.8367, 0.6242], ["C", 0.9988, 0.3328, 0.6275], ["Si", 0.167, 0.6668, 0.5802], ["Si", 0.3333, 0.9998, 0.5801], ["Si", 0.1671, 0.1675, 0.5807], ["Si", 0.3338, 0.4997, 0.5804], ["Si", 0.5005, 0.8336, 0.5805], ["Si", 0.4993, 0.3337, 0.5812], ["Si", 0.6664, 0.6669, 0.5803], ["Si", 0.8338, 0.9999, 0.5807], ["Si", 0.6661, 0.1662, 0.5804], ["Si", 0.8332, 0.5001, 0.5803], ["Si", 0.0003, 0.8343, 0.5802], ["Si", 0.9996, 0.3328, 0.5814], ["C", 0.1667, 0.5, 0.5657], ["C", 0.3333, 0.8333, 0.5657], ["C", 0.1667, 1.0, 0.5657], ["C", 0.3333, 0.3333, 0.5657], ["C", 0.5, 0.6667, 0.5657], ["C", 0.5, 0.1667, 0.5657], ["C", 0.6667, 0.5, 0.5657], ["C", 0.8333, 0.8333, 0.5657], ["C", 0.6667, 1.0, 0.5657], ["C", 0.8333, 0.3333, 0.5657], ["C", 0.0, 0.6667, 0.5657], ["C", 0.0, 0.1667, 0.5657], ["Si", 0.1667, 0.5, 0.5216], ["Si", 0.3333, 0.8333, 0.5216], ["Si", 0.1667, 1.0, 0.5216], ["Si", 0.3333, 0.3333, 0.5216], ["Si", 0.5, 0.6667, 0.5216], ["Si", 0.5, 0.1667, 0.5216], ["Si", 0.6667, 0.5, 0.5216], ["Si", 0.8333, 0.8333, 0.5216], ["Si", 0.6667, 1.0, 0.5216], ["Si", 0.8333, 0.3333, 0.5216], ["Si", 0.0, 0.6667, 0.5216], ["Si", 0.0, 0.1667, 0.5216], ["C", 0.1667, 0.6667, 0.5069], ["C", 0.3333, 0.0, 0.5069], ["C", 0.1667, 0.1667, 0.5069], ["C", 0.3333, 0.5, 0.5069], ["C", 0.5, 0.8333, 0.5069], ["C", 0.5, 0.3333, 0.5069], ["C", 0.6667, 0.6667, 0.5069], ["C", 0.8333, 0.0, 0.5069], ["C", 0.6667, 0.1667, 0.5069], ["C", 0.8333, 0.5, 0.5069], ["C", 0.0, 0.8333, 0.5069], ["C", 0.0, 0.3333, 0.5069], ["Si", 0.1667, 0.6667, 0.4629], ["Si", 0.3333, 0.0, 0.4629], ["Si", 0.1667, 0.1667, 0.4629], ["Si", 0.3333, 0.5, 0.4629], ["Si", 0.5, 0.8333, 0.4629], ["Si", 0.5, 0.3333, 0.4629], ["Si", 0.6667, 0.6667, 0.4629], ["Si", 0.8333, 0.0, 0.4629], ["Si", 0.6667, 0.1667, 0.4629], ["Si", 0.8333, 0.5, 0.4629], ["Si", 0.0, 0.8333, 0.4629], ["Si", 0.0, 0.3333, 0.4629], ["C", 1.0, 0.5, 0.4483], ["C", 0.1667, 0.8333, 0.4483], ["C", 0.0, 0.0, 0.4483], ["C", 0.1667, 0.3333, 0.4483], ["C", 0.3333, 0.6667, 0.4483], ["C", 0.3333, 0.1667, 0.4483], ["C", 0.5, 0.5, 0.4483], ["C", 0.6667, 0.8333, 0.4483], ["C", 0.5, 1.0, 0.4483], ["C", 0.6667, 0.3333, 0.4483], ["C", 0.8333, 0.6667, 0.4483], ["C", 0.8333, 0.1667, 0.4483], ["Si", 1.0, 0.5, 0.4042], ["Si", 0.1667, 0.8333, 0.4042], ["Si", 0.0, 0.0, 0.4042], ["Si", 0.1667, 0.3333, 0.4042], ["Si", 0.3333, 0.6667, 0.4042], ["Si", 0.3333, 0.1667, 0.4042], ["Si", 0.5, 0.5, 0.4042], ["Si", 0.6667, 0.8333, 0.4042], ["Si", 0.5, 1.0, 0.4042], ["Si", 0.6667, 0.3333, 0.4042], ["Si", 0.8333, 0.6667, 0.4042], ["Si", 0.8333, 0.1667, 0.4042], ["C", 0.1667, 0.6667, 0.3895], ["C", 0.3333, 0.0, 0.3895], ["C", 0.1667, 0.1667, 0.3895], ["C", 0.3333, 0.5, 0.3895], ["C", 0.5, 0.8333, 0.3895], ["C", 0.5, 0.3333, 0.3895], ["C", 0.6667, 0.6667, 0.3895], ["C", 0.8333, 0.0, 0.3895], ["C", 0.6667, 0.1667, 0.3895], ["C", 0.8333, 0.5, 0.3895], ["C", 0.0, 0.8333, 0.3895], ["C", 0.0, 0.3333, 0.3895], ["H", 0.1667, 0.6667, 0.3645], ["H", 0.3333, 0.0, 0.3645], ["H", 0.1667, 0.1667, 0.3645], ["H", 0.3333, 0.5, 0.3645], ["H", 0.5, 0.8333, 0.3645], ["H", 0.5, 0.3333, 0.3645], ["H", 0.6667, 0.6667, 0.3645], ["H", 0.8333, 0.0, 0.3645], ["H", 0.6667, 0.1667, 0.3645], ["H", 0.8333, 0.5, 0.3645], ["H", 0.0, 0.8333, 0.3645], ["H", 0.0, 0.3333, 0.3645], ["Si", 0.9992, 0.5045, 0.9985], ["Si", 0.168, 0.834, 0.9999], ["Si", 0.9947, 0.9948, 0.9977], ["Si", 0.1684, 0.3319, 0.0011], ["Si", 0.325, 0.659, 0.9973], ["Si", 0.3308, 0.1652, 0.0018], ["Si", 0.4975, 0.5011, 0.0016], ["Si", 0.6689, 0.8322, 0.0002], ["Si", 0.4982, 0.0016, 0.9995], ["Si", 0.6689, 0.3323, 0.0001], ["Si", 0.8287, 0.6627, 0.0012], ["Si", 0.8264, 0.1612, 0.9996], ["C", 0.166, 0.6665, 0.014], ["C", 0.3327, 0.9991, 0.0154], ["C", 0.1616, 0.162, 0.0145], ["C", 0.3314, 0.5001, 0.0156], ["C", 0.4971, 0.8304, 0.0115], ["C", 0.5005, 0.334, 0.014], ["C", 0.6651, 0.666, 0.0158], ["C", 0.8323, 0.999, 0.0145], ["C", 0.664, 0.165, 0.0152], ["C", 0.8328, 0.4989, 0.0152], ["C", 0.9986, 0.8309, 0.0136], ["C", 0.9975, 0.3329, 0.0119], ["Si", 0.1666, 0.6665, 0.0582], ["Si", 0.3332, 0.9994, 0.0589], ["Si", 0.1649, 0.1651, 0.0585], ["Si", 0.333, 0.5007, 0.059], ["Si", 0.499, 0.8324, 0.0576], ["Si", 0.5005, 0.3336, 0.0586], ["Si", 0.6664, 0.6666, 0.0593], ["Si", 0.8333, 0.9998, 0.0585], ["Si", 0.666, 0.1663, 0.0588], ["Si", 0.8336, 0.4997, 0.0588], ["Si", 0.9999, 0.833, 0.0582], ["Si", 0.9992, 0.3334, 0.0578], ["C", 0.1667, 0.5, 0.0733], ["C", 0.3333, 0.8333, 0.0733], ["C", 0.1667, 1.0, 0.0733], ["C", 0.3333, 0.3333, 0.0733], ["C", 0.5, 0.6667, 0.0733], ["C", 0.5, 0.1667, 0.0733], ["C", 0.6667, 0.5, 0.0733], ["C", 0.8333, 0.8333, 0.0733], ["C", 0.6667, 1.0, 0.0733], ["C", 0.8333, 0.3333, 0.0733], ["C", 0.0, 0.6667, 0.0733], ["C", 0.0, 0.1667, 0.0733], ["Si", 0.1667, 0.5, 0.1174], ["Si", 0.3333, 0.8333, 0.1174], ["Si", 0.1667, 1.0, 0.1174], ["Si", 0.3333, 0.3333, 0.1174], ["Si", 0.5, 0.6667, 0.1174], ["Si", 0.5, 0.1667, 0.1174], ["Si", 0.6667, 0.5, 0.1174], ["Si", 0.8333, 0.8333, 0.1174], ["Si", 0.6667, 1.0, 0.1174], ["Si", 0.8333, 0.3333, 0.1174], ["Si", 0.0, 0.6667, 0.1174], ["Si", 0.0, 0.1667, 0.1174], ["C", 0.1667, 0.6667, 0.1321], ["C", 0.3333, 0.0, 0.1321], ["C", 0.1667, 0.1667, 0.1321], ["C", 0.3333, 0.5, 0.1321], ["C", 0.5, 0.8333, 0.1321], ["C", 0.5, 0.3333, 0.1321], ["C", 0.6667, 0.6667, 0.1321], ["C", 0.8333, 0.0, 0.1321], ["C", 0.6667, 0.1667, 0.1321], ["C", 0.8333, 0.5, 0.1321], ["C", 0.0, 0.8333, 0.1321], ["C", 0.0, 0.3333, 0.1321], ["Si", 0.1667, 0.6667, 0.1761], ["Si", 0.3333, 0.0, 0.1761], ["Si", 0.1667, 0.1667, 0.1761], ["Si", 0.3333, 0.5, 0.1761], ["Si", 0.5, 0.8333, 0.1761], ["Si", 0.5, 0.3333, 0.1761], ["Si", 0.6667, 0.6667, 0.1761], ["Si", 0.8333, 0.0, 0.1761], ["Si", 0.6667, 0.1667, 0.1761], ["Si", 0.8333, 0.5, 0.1761], ["Si", 0.0, 0.8333, 0.1761], ["Si", 0.0, 0.3333, 0.1761], ["C", 1.0, 0.5, 0.1907], ["C", 0.1667, 0.8333, 0.1907], ["C", 0.0, 0.0, 0.1907], ["C", 0.1667, 0.3333, 0.1907], ["C", 0.3333, 0.6667, 0.1907], ["C", 0.3333, 0.1667, 0.1907], ["C", 0.5, 0.5, 0.1907], ["C", 0.6667, 0.8333, 0.1907], ["C", 0.5, 1.0, 0.1907], ["C", 0.6667, 0.3333, 0.1907], ["C", 0.8333, 0.6667, 0.1907], ["C", 0.8333, 0.1667, 0.1907], ["Si", 1.0, 0.5, 0.2348], ["Si", 0.1667, 0.8333, 0.2348], ["Si", 0.0, 0.0, 0.2348], ["Si", 0.1667, 0.3333, 0.2348], ["Si", 0.3333, 0.6667, 0.2348], ["Si", 0.3333, 0.1667, 0.2348], ["Si", 0.5, 0.5, 0.2348], ["Si", 0.6667, 0.8333, 0.2348], ["Si", 0.5, 1.0, 0.2348], ["Si", 0.6667, 0.3333, 0.2348], ["Si", 0.8333, 0.6667, 0.2348], ["Si", 0.8333, 0.1667, 0.2348], ["C", 0.1667, 0.6667, 0.2495], ["C", 0.3333, 0.0, 0.2495], ["C", 0.1667, 0.1667, 0.2495], ["C", 0.3333, 0.5, 0.2495], ["C", 0.5, 0.8333, 0.2495], ["C", 0.5, 0.3333, 0.2495], ["C", 0.6667, 0.6667, 0.2495], ["C", 0.8333, 0.0, 0.2495], ["C", 0.6667, 0.1667, 0.2495], ["C", 0.8333, 0.5, 0.2495], ["C", 0.0, 0.8333, 0.2495], ["C", 0.0, 0.3333, 0.2495], ["H", 0.1667, 0.6667, 0.2745], ["H", 0.3333, 0.0, 0.2745], ["H", 0.1667, 0.1667, 0.2745], ["H", 0.3333, 0.5, 0.2745], ["H", 0.5, 0.8333, 0.2745], ["H", 0.5, 0.3333, 0.2745], ["H", 0.6667, 0.6667, 0.2745], ["H", 0.8333, 0.0, 0.2745], ["H", 0.6667, 0.1667, 0.2745], ["H", 0.8333, 0.5, 0.2745], ["H", 0.0, 0.8333, 0.2745], ["H", 0.0, 0.3333, 0.2745], ["Ti", 0.1558, 0.0702, 0.7101], ["O", 0.8347, 0.6832, 0.6761], ["O", 0.493, 0.6585, 0.9167], ["O", 0.166, 0.8355, 0.6767], ["O", 0.5317, 0.0838, 0.8574], ["Ti", 0.2275, 0.2309, 0.78], ["Ti", 0.3504, 0.0123, 0.8718], ["O", 0.997, 0.5318, 0.9602], ["O", 0.9731, 0.6782, 0.9133], ["O", 0.2447, 0.0486, 0.7851], ["O", 0.2287, 0.0684, 0.9052], ["O", 0.2526, 0.8747, 0.8415], ["Ti", 0.1473, 0.9699, 0.8231], ["O", 0.5027, 0.1657, 0.9132], ["O", 0.7925, 0.0198, 0.7382], ["O", 0.8345, 0.5317, 0.7229], ["Ti", 0.1273, 0.676, 0.8252], ["O", 0.2424, 0.5996, 0.8371], ["O", 0.0644, 0.787, 0.7978], ["O", 0.3069, 0.8072, 0.7742], ["O", 0.669, 0.3769, 0.8334], ["O", 0.0193, 0.9181, 0.7359], ["O", 0.6752, 0.3299, 0.6767], ["O", 0.2985, 0.6301, 0.9588], ["O", 0.9483, 0.2291, 0.7904], ["Ti", 0.6956, 0.3305, 0.7182], ["O", 0.199, 0.354, 0.6788], ["O", 0.7735, 0.9588, 0.8397], ["O", 0.198, 0.3411, 0.9637], ["O", 0.8017, 0.8429, 0.7872], ["O", 0.7104, 0.7015, 0.7286], ["Ti", 0.2419, 0.2423, 0.8827], ["Ti", 0.6625, 0.7671, 0.8181], ["Ti", 0.9192, 0.5518, 0.7647], ["O", 0.2363, 0.5654, 0.733], ["Ti", 0.6441, 0.992, 0.7048], ["O", 0.4456, 0.5453, 0.7426], ["Ti", 0.2002, 0.8818, 0.7609], ["O", 0.0696, 0.703, 0.7391], ["O", 0.6375, 0.9773, 0.9077], ["Be", 0.5326, 0.3297, 0.9112], ["O", 0.4785, 0.9882, 0.6776], ["Be", 0.6865, 0.5239, 0.821], ["O", 0.4966, 0.7321, 0.7955], ["O", 0.3266, 0.1563, 0.9641], ["Be", 0.8373, 0.8731, 0.9418], ["O", 0.6841, 0.817, 0.9616], ["O", 0.3282, 0.392, 0.8533], ["Be", 0.5762, 0.6693, 0.9468], ["Be", 0.3296, 0.9847, 0.6903], ["Ti", 0.6217, 0.8058, 0.8917], ["O", 0.4958, 0.0199, 0.9609], ["Ti", 0.6666, 0.128, 0.9318], ["O", 0.1862, 0.2123, 0.738], ["Ti", 0.5578, 0.4884, 0.7622], ["O", 0.037, 0.1858, 0.8695], ["O", 0.7901, 0.8137, 0.9062], ["O", 0.6917, 0.3376, 0.9619], ["O", 0.0391, 0.5198, 0.7931], ["Be", 0.0735, 0.3937, 0.7914], ["O", 0.3154, 0.1282, 0.6774], ["Ti", 0.3221, 0.5156, 0.703], ["O", 0.0032, 0.5326, 0.6769], ["Ti", 0.1465, 0.6863, 0.9264], ["O", 0.558, 0.5519, 0.8077], ["Ti", 0.3941, 0.7066, 0.7571], ["O", 0.7627, 0.5444, 0.7824], ["O", 0.3972, 0.3534, 0.9111], ["O", 0.1708, 0.3517, 0.9067], ["O", 0.2874, 0.8592, 0.9065], ["O", 0.6707, 0.8296, 0.6782], ["Ti", 0.3668, 0.5357, 0.8273], ["O", 0.2916, 0.1274, 0.8507], ["O", 0.7858, 0.1258, 0.6774], ["O", 0.1889, 0.8445, 0.9614], ["O", 0.6372, 0.1321, 0.7296], ["O", 0.9728, 0.9736, 0.9603], ["O", 0.8776, 0.2737, 0.8486], ["O", 0.0147, 0.8925, 0.8577], ["Ti", 0.986, 0.6667, 0.6989], ["O", 0.2261, 0.408, 0.795], ["Ti", 0.8316, 0.8693, 0.7463], ["O", 0.021, 0.022, 0.6781], ["Ti", 0.8181, 0.513, 0.9375], ["O", 0.334, 0.654, 0.6763], ["O", 0.4957, 0.5214, 0.9633], ["Ti", 0.3227, 0.0273, 0.9366], ["O", 0.7917, 0.1355, 0.9621], ["O", 0.8465, 0.3513, 0.7516], ["O", 0.5082, 0.8314, 0.7289], ["O", 0.1095, 0.5392, 0.9005], ["Be", 0.6686, 0.6832, 0.6926], ["Ti", 0.9008, 0.721, 0.8725], ["O", 0.7585, 0.6671, 0.843], ["Ti", 0.9329, 0.1274, 0.8326], ["O", 0.0794, 0.1042, 0.8129], ["Ti", 0.317, 0.4625, 0.9344], ["O", 0.6646, 0.1344, 0.7973], ["O", 0.9865, 0.6232, 0.8529], ["O", 0.4147, 0.3204, 0.7817], ["O", 0.6867, 0.4626, 0.9078], ["O", 0.8397, 0.2889, 0.9107], ["O", 0.5608, 0.3597, 0.7336], ["Ti", 0.9962, 0.3435, 0.8876], ["O", 0.5346, 0.7152, 0.855], ["Ti", 0.7807, 0.1653, 0.7647], ["Ti", 0.6834, 0.2235, 0.8354], ["O", 0.5169, 0.5396, 0.6789], ["O", 0.8046, 0.6441, 0.963], ["O", 0.2825, 0.9939, 0.7247]]}, "definitions": "The barrier for holes is the channel's valence edge less the insulator's, and that for electrons is the insulator's conduction edge less the channel's. By our own rule, the glass's valence edge passes over one filled level for every 20 anions, which in oxides usually puts it 0.2 to 0.7 eV under the highest, and with nitrogen can put it further. Its conduction edge passes over up to as many empty levels that are spread over fewer than ten atoms.", "run_times": ["r²SCAN and HSE06 on the channel's crystal (8 atoms): 8 s on 16 vCPUs (Intel Xeon).", "melt, quench and vibrations of the glass with PET-MAD, 6 runs (112 atoms): 3,502 to 3,728 s each on 4 vCPUs (AMD EPYC).", "r²SCAN relaxation of the glass in the DFT code, 6 runs (112 atoms): 191 to 747 s each on 16 vCPUs (AMD EPYC).", "levels of the glass in the DFT code, once with HSE06 and twice with dielectric-dependent PBE0, 6 runs (112 atoms): 295 to 376 s each on 16 vCPUs (AMD EPYC).", "melt and quench of the insulator on the channel with PET-MAD, 10 runs (278 atoms): 843 to 2,107 s each on 16 vCPUs (AMD EPYC, Intel Xeon).", "r²SCAN relaxation of the stack in the DFT code, 10 runs (374 atoms): 206 to 611 s each on 16 vCPUs (AMD EPYC, Intel Xeon)."]}